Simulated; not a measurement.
{"film": "amorphous In–Si oxide (In:Si = 14:1)", "defect": "one added H", "series": "Added H atoms in amorphous In–Si oxide (In:Si = 14:1), from site to site", "method": "Plane-wave PAW DFT in our DFT code, at the one k-point (¼, ¼, ¼) and at the film's own fixed lattice. r²SCAN found the structures, with the middle of a smooth cutoff at 330 eV in the searches and then at 540 eV. HSE06, DD-PBE0 and HISS are single points at those structures, at 510 eV. DD-PBE0 has 1/ε∞ = 0.252 of exact exchange, by the film's calculated ε∞, and HISS is a double range-separated hybrid. An even number of electrons was relaxed without spin, and then tested for a lower magnetic state in r²SCAN, but in the hybrids only at saddles with a narrow gap. \"HSE06, relaxed\" is no single point, but has each structure converged again in HSE06. At each charge DFT relaxed starting structures about the site, and for a full shell that stayed there a learned potential proposed more. The lowest form at the site was taken, which needn't be the lowest in the cell. Where hops were searched, it then settled, step by step, into any lower minimum that it reaches with its electrons kept, either over less than 0.2 eV or, if that minimum is no hop away, by a way no higher than its lowest hop. Values are for the settled form unless they say otherwise. H was searched throughout one sphere, of radius 3.5 Å about an O, so its forms lie at different places. At +1 it's a hydroxyl. At −1 it was searched as H⁻ on metal, and separately as a hydroxyl beside two electrons that metals trap within 4.2 Å of the H, and a level takes the lower of those in each method unless it says otherwise. That second search mostly began by drawing two metals together as the O between them made way, or by making room for a lone pair on any Sn, Sb or Ge. It had no learned potential, hops or settling, so how fast its form arises is unknown, and charge 0 wasn't started from it. A hop moves an O or H by over 1.5 Å to another site, or changes what an H is bonded to. It keeps any trapped electrons at every minimum and saddle on its way, and in r²SCAN has a barrier back of at least 0.15 eV. Its barrier is r²SCAN's highest saddle over the start, with no zero-point energy or correction for images. Where it has several, those within 0.1 eV of that one were tested too, and some lower ones, as where its prefactor is large. Its rate adds the waiting time over any of them that lengthens the wait by a quarter or more in some method. An untested one may still be the slowest. A rate is along that one way, and counts no time in any minimum but the start. A hop's end may fall further. A single hop may be undone, so these aren't the activation energies of diffusion. Climbing-image nudged elastic bands (NEBs) ran towards the likeliest neighbouring minima. A saddle was sought at each hump, and any that converged was relaxed down both sides, until saddles, or NEBs with no hump, joined the two ends, or a few rounds had run. The lowest hops found are given, with each sort of end in turn. Rates are from harmonic transition-state theory with quantum modes and no thermal expansion, times Skodje and Truhlar's tunnelling factor for a parabolic barrier. A prefactor is one saddle's rate divided by exp(−barrier/kT), so it includes the zero-point energy, which the barrier leaves out. Every method's rate has r²SCAN's prefactor, in which any other mode within 15 cm⁻¹ of zero counts as 15. The modes are the whole cell's, at the lower cutoff. Structures and charges are r²SCAN's. A metal counts as bonded to O and to H within 2.65 and 2.45 Å for In and 2.15 and 1.95 Å for Si. A bond to O is broken or made if it passes that by 0.15 Å on both sides. Coordinates are in Å from the O, the vacant site, the H or the middle of two H.", "film's_making": "The film is modelled by 6 cubic and periodic cells of 152 atoms, with no surface and no hydrogen of their own. They're fully oxidised (In at +3, Si at +4), so no cation dopes them, and they have no carriers. A learned potential cooled each from a melt, at 30 K/ps from 1,900 to 700 K, at no pressure. Its cations began mixed at random, and cells so small can't show whether they would separate. 1 more of this film's cells was dropped for beginning to crystallise. r²SCAN relaxed the cells to zero pressure, though a cube keeps a shear stress, mostly of 1 to 2 GPa, and aged them: it put a vacancy (neutral, and +2) or a proton at each O, or a hydride beside each metal atom, relaxed, undid that and relaxed again, and kept forms that were over 0.04 eV lower with no O–O or metal–metal bond. A wider search can still find lower ones. A sputtered or ALD film isn't made so, and its structure may differ.", "known_errors": "A random sample of defects was repeated, across some tens of amorphous oxides of In or Sn with various other cations. At the same structures, 55 r²SCAN barriers differed in VASP by 0.04 eV (root mean square; 5% of their mean). Against the RPA at the same structures, 227 barriers differed by 14% of their mean in r²SCAN, 8% in HSE06, 7% in DD-PBE0 and 18% in HISS (root mean squares). On average r²SCAN's were 7% lower, and HISS's 7% higher. The following tests are of the same methods in amorphous In–Ga–Zn oxides, and not in this film. At 34 sites r²SCAN's search was repeated with twice the effort and another seed. Of their 50 lowest barriers, 37 stayed within 0.05 eV. The rest moved by a median of 24%, and three several-fold, mostly as the defect began in another form. At the full cutoff and with opposite finite differences, 12 hops' r²SCAN prefactors moved by 0.08 of a decade (root mean square; 20%), but the harmonic approximation itself wasn't tested. Converged again in cells eight times as large, in r²SCAN at the lower cutoff, 61 barriers moved by 0.10 eV (root mean square; 12% of their mean), and most where the defect rearranges the film widely. Nine more had saddles whose filled level lay over r²SCAN's conduction edge or within 0.3 eV of it, and at least four of those ionised. Even with their electrons kept at the defect, the nine fell by 25% on average (17% in HSE06 at those structures), and two by over 75%. ", "lab_check": "Nothing that this method gives for defects in this film has been checked against measurements. Against six measured amorphous oxides with Sn or Mg, HSE06's gaps were on average 31% too narrow, and HISS's and DD-PBE0's 12 and 15% off (root mean squares). What follows is of the same method in oxides of In, Ga and Zn alone. We found no measurement of single hops in a film, or of H⁻'s, so only H⁺'s long-range diffusion was tested. For H⁺ in crystalline In₂O₃, HSE06's diffusivity at 450 °C was 6 times the measured one, within our bar of 30 times, but its activation energy was 44% (0.21 eV) too high, which misses our bar of 25%. In amorphous InGaZnO₄, HSE06's diffusivity (a geometric mean of eight cells) was off from four measured ones by a factor of 12 (from the logarithms' root mean square), within the bar of 30, being about 12 times too low at 100 °C and 19 times too high at 400. Its activation energy was 54% (0.44 eV) over the slope through those four, which misses the bar of 25%, and the other methods' were 46 to 68% over. The search was widened after the first comparison, in which HSE06 had a factor of 14 and 61%. The four are from one study, by way of a later paper's figure, of films rich in H whose ratio we took to be 1:1:1, and don't lie on one line: deuterium's slope up to 200 °C is 0.89 eV, and H's from 300 °C is 1.29. In crystalline ZnO, where we set no bar as measured slopes disagree, HSE06's diffusivity at 300 °C was about 85 times two measured ones, which traps may lower. Models of films' anneals and transistors' drift that were built on like calculations have missed their tests against measurements.", "cell": {"atoms": "In56 Si4 O92", "side_Å": 12.6, "film's_density_g/cm³": 6.66}, "site": "cell 2, site 62, an O that was chosen at random, apart from its cell's others", "charges": [{"charge": "+1", "start": {"hydrogen_is": "a hydroxyl", "hydrogen": [{"nearest_O_Å": 0.983, "next_O_Å": 1.83, "between_those_O_Å": 2.76, "nearest_O's_metals": "In at 2.17 Å (5 O), In at 2.20 Å (6 O), In at 2.38 Å (7 O)", "Bader_charge_e": 0.61}]}, "search": "33 relaxations at neighbouring places, 43 NEBs and 51 saddles", "hops": [{"hop": "the proton moves to another O", "saddles_on_the_way": 1, "H_moves_Å": [1.57], "film's_change": {"furthest_move": "O by 0.47 Å", "bonds_broken": "2 In–O", "bonds_made": "1 In–O"}, "saddle": {"its_unstable_mode_moves_most": "H", "hydrogen": [{"nearest_O_Å": 1.231, "next_O_Å": 1.25, "between_those_O_Å": 2.48, "nearest_O's_metals": "In at 2.15 Å (6 O), In at 2.19 Å (6 O), In at 2.38 Å (6 O)", "Bader_charge_e": 0.6}], "atoms_within_3.5_Å_of_the_moving_H_xyz": "H 0.00 0.00 0.00; O 0.00 0.86 -0.88; O -0.18 -0.91 0.85; In -0.54 -0.71 -2.29; In -2.21 -0.40 1.03; In 0.62 0.07 2.53; O 2.48 -0.80 -0.26; In 1.93 1.76 -0.65; O 1.91 1.31 1.42; O -2.46 -0.62 -1.15; O 0.63 -2.37 -1.42; O -1.20 1.22 2.45; Si 2.07 -2.29 -0.67; In -0.98 3.04 -0.88; In -0.44 -3.31 0.88", "imaginary_wavenumber_cm⁻¹": 1054}, "end": {"hydrogen_is": "a hydroxyl", "hydrogen": [{"nearest_O_Å": 0.992, "next_O_Å": 1.85, "between_those_O_Å": 2.82, "nearest_O's_metals": "In at 2.20 Å (5 O), In at 2.24 Å (6 O), In at 2.40 Å (6 O)", "Bader_charge_e": 0.6}]}, "end_over_the_start_eV": {"r²SCAN": 0.32, "HSE06": 0.26, "DD-PBE0": 0.26, "HISS": 0.23, "HSE06, relaxed": 0.29}, "barrier_eV": {"r²SCAN": 0.53, "HSE06": 0.55, "DD-PBE0": 0.56, "HISS": 0.62, "HSE06, relaxed": 0.58}, "barrier's_range_across_methods": {"eV": 0.09, "percent_of_their_mean": 16}, "zero-point_change_eV": -0.12, "rates": {"100 °C": {"prefactor_THz": 230.0, "log10_of_the_rate_per_second": {"r²SCAN": 7.2, "HSE06": 6.9, "DD-PBE0": 6.8, "HISS": 5.9, "HSE06, relaxed": 6.6}, "range_in_decades": 1.3, "H's_rate_over_D's": 4.5}, "250 °C": {"prefactor_THz": 65.0, "log10_of_the_rate_per_second": {"r²SCAN": 8.7, "HSE06": 8.5, "DD-PBE0": 8.4, "HISS": 7.8, "HSE06, relaxed": 8.2}, "range_in_decades": 0.9, "H's_rate_over_D's": 3.0}, "400 °C": {"prefactor_THz": 34.0, "log10_of_the_rate_per_second": {"r²SCAN": 9.6, "HSE06": 9.4, "DD-PBE0": 9.4, "HISS": 8.9, "HSE06, relaxed": 9.2}, "range_in_decades": 0.7, "H's_rate_over_D's": 2.4}}}, {"hop": "the proton moves to another O", "saddles_on_the_way": 2, "at_the_highest": "H turns on its O", "H_moves_Å": [3.15], "film's_change": {"furthest_move": "In by 0.79 Å", "move_over_0.5_Å": "2 In", "bonds_broken": "3 In–O", "bonds_made": "2 In–O"}, "saddle": {"its_unstable_mode_moves_most": "H", "hydrogen": [{"nearest_O_Å": 0.963, "next_O_Å": 2.29, "between_those_O_Å": 3.07, "nearest_O's_metals": "In at 2.15 Å (6 O), In at 2.18 Å (6 O)", "Bader_charge_e": 0.57}], "atoms_within_3.5_Å_of_the_moving_H_xyz": "H 0.00 0.00 0.00; O -0.51 0.73 -0.36; O -0.42 -1.94 1.15; O 2.12 0.40 0.90; O 1.19 -1.68 -1.15; In -1.03 -1.97 -0.93; In 0.06 2.21 1.14; In 2.21 -1.62 0.62; Si 1.42 -0.66 -2.41; O 1.85 0.85 -2.07; O -0.03 0.94 2.78; In -2.56 1.25 -0.77; In -1.39 -0.71 2.59; O -0.11 -0.76 -3.00; O -2.89 -0.91 -0.81; O -2.89 0.37 1.59; O 1.41 2.99 -0.29; O -1.88 2.85 0.61", "imaginary_wavenumber_cm⁻¹": 390}, "end": {"hydrogen_is": "a hydroxyl", "hydrogen": [{"nearest_O_Å": 0.979, "next_O_Å": 1.84, "between_those_O_Å": 2.59, "nearest_O's_metals": "In at 2.16 Å (6 O), In at 2.27 Å (6 O), In at 2.36 Å (6 O)", "Bader_charge_e": 0.58}]}, "end_over_the_start_eV": {"r²SCAN": 0.38, "HSE06": 0.36, "DD-PBE0": 0.36, "HISS": 0.33, "HSE06, relaxed": 0.38}, "barrier_eV": {"r²SCAN": 0.84, "HSE06": 0.77, "DD-PBE0": 0.77, "HISS": 0.7, "HSE06, relaxed": 0.79}, "barrier's_range_across_methods": {"eV": 0.14, "percent_of_their_mean": 18}, "zero-point_change_eV": -0.02, "other_saddles_that_slow_it": [{"over_r²SCAN's_highest_eV": {"r²SCAN": -0.1, "HSE06": -0.02, "DD-PBE0": -0.01, "HISS": 0.1}, "imaginary_wavenumber_cm⁻¹": 562, "zero-point_change_eV": -0.11, "prefactor_THz": {"100 °C": 45.0, "250 °C": 17.0, "400 °C": 10.0}}], "rates": {"100 °C": {"prefactor_THz": 9.5, "log10_of_the_rate_per_second": {"r²SCAN": 1.6, "HSE06": 2.5, "DD-PBE0": 2.5, "HISS": 2.8, "HSE06, relaxed": 2.3}, "range_in_decades": 1.1, "H's_rate_over_D's": 1.5}, "250 °C": {"prefactor_THz": 9.2, "log10_of_the_rate_per_second": {"r²SCAN": 4.9, "HSE06": 5.4, "DD-PBE0": 5.4, "HISS": 5.4, "HSE06, relaxed": 5.2}, "range_in_decades": 0.6, "H's_rate_over_D's": 1.4}, "400 °C": {"prefactor_THz": 9.3, "log10_of_the_rate_per_second": {"r²SCAN": 6.6, "HSE06": 7.0, "DD-PBE0": 6.9, "HISS": 6.9, "HSE06, relaxed": 6.8}, "range_in_decades": 0.3, "H's_rate_over_D's": 1.4}}, "notes": ["Its rates, and H's over D's (in r²SCAN), count the other saddle given too, while the barrier and the prefactor beside them are those of r²SCAN's highest alone. A height over it is from single points at both saddles, as the search left them, with spin tested only at a narrow gap. Relaxed HSE06 takes HSE06's."]}, {"hop": "the proton moves to another O", "saddles_on_the_way": 1, "at_the_highest": "H turns on its O", "H_moves_Å": [2.97], "film's_change": {"furthest_move": "In by 0.46 Å", "bonds_broken": "2 In–O", "bonds_made": "1 In–O"}, "saddle": {"its_unstable_mode_moves_most": "H", "hydrogen": [{"nearest_O_Å": 0.962, "next_O_Å": 2.48, "between_those_O_Å": 2.74, "nearest_O's_metals": "Si at 1.67 Å (4 O), In at 2.29 Å (6 O)", "Bader_charge_e": 0.57}], "atoms_within_3.5_Å_of_the_moving_H_xyz": "H 0.00 0.00 0.00; O 0.41 -0.63 0.60; Si -0.02 -2.14 0.05; O 1.66 -0.31 -1.81; O -1.36 -1.96 -0.79; In -0.17 2.53 0.08; O -2.03 1.59 -0.38; O -0.19 1.73 2.08; In 1.69 0.62 2.05; O 1.88 2.06 0.32; O -2.28 -0.81 1.71; In -2.62 -0.18 -1.50; O 1.22 -2.72 -0.84; O -1.10 -0.33 -3.00; In 0.40 1.05 -3.03; O -0.34 -3.08 1.31; Si 1.91 -1.89 -2.11; O 3.34 -0.21 0.91; O 0.54 -0.68 3.36; In -1.46 0.43 3.14; O 0.16 2.88 -1.97", "imaginary_wavenumber_cm⁻¹": 582}, "end": {"hydrogen_is": "a hydroxyl", "hydrogen": [{"nearest_O_Å": 1.023, "next_O_Å": 1.5, "between_those_O_Å": 2.51, "nearest_O's_metals": "Si at 1.66 Å (4 O), In at 2.30 Å (6 O)", "Bader_charge_e": 0.63}]}, "end_over_the_start_eV": {"r²SCAN": 0.38, "HSE06": 0.36, "DD-PBE0": 0.37, "HISS": 0.41, "HSE06, relaxed": 0.39}, "barrier_eV": {"r²SCAN": 0.94, "HSE06": 0.93, "DD-PBE0": 0.93, "HISS": 0.96, "HSE06, relaxed": 0.96}, "barrier's_range_across_methods": {"eV": 0.03, "percent_of_their_mean": 4}, "zero-point_change_eV": -0.01, "rates": {"100 °C": {"prefactor_THz": 1.4, "log10_of_the_rate_per_second": {"r²SCAN": -0.5, "HSE06": -0.4, "DD-PBE0": -0.4, "HISS": -0.8, "HSE06, relaxed": -0.9}, "range_in_decades": 0.5, "H's_rate_over_D's": 1.5}, "250 °C": {"prefactor_THz": 1.4, "log10_of_the_rate_per_second": {"r²SCAN": 3.1, "HSE06": 3.2, "DD-PBE0": 3.2, "HISS": 2.9, "HSE06, relaxed": 2.9}, "range_in_decades": 0.3, "H's_rate_over_D's": 1.4}, "400 °C": {"prefactor_THz": 1.4, "log10_of_the_rate_per_second": {"r²SCAN": 5.1, "HSE06": 5.2, "DD-PBE0": 5.2, "HISS": 5.0, "HSE06, relaxed": 4.9}, "range_in_decades": 0.3, "H's_rate_over_D's": 1.4}}}]}, {"charge": "−1", "start": {"hydrogen_is": "H on metal", "hydrogen": [{"nearest_O_Å": 2.481, "its_metals": "In at 1.92 Å (5 O), In at 2.24 Å (4 O)", "Bader_charge_e": -0.48}]}, "search": "22 relaxations at neighbouring places, 11 NEBs and 16 saddles", "ionising": "It can give electrons to the conduction band, as it becomes a hydroxyl. In r²SCAN the lowest such way found has its top 0.87 eV over the start. That is only an upper bound, and has no rate, since the band lies well over its true edge at this k-point.", "hops": "None with a converged saddle and its electrons trapped all the way was found within about 2.5 eV, which doesn't show that there is none."}], "note_on_the_runs": "A run of rough relaxations has up to four, with the time of all and the steps of the longest.", "run_times": ["rough r²SCAN relaxations of a search, in our DFT code, 16 runs (153 atoms): 167 to 1,580 s each on 4 vCPUs (AMD EPYC, Intel Xeon).", "rough r²SCAN bands, with their saddles and descents, in our DFT code, 54 runs (153 atoms): 126 to 5,471 s each on 4 vCPUs (AMD EPYC, Intel Xeon).", "r²SCAN saddle search and single point, in our DFT code, 4 runs (153 atoms): 145 to 305 s each on 8 vCPUs (AMD EPYC, Intel Xeon).", "single points in HSE06, DD-PBE0, HISS, with the search for lower states, in our DFT code, 6 runs (153 atoms): 802 to 2,153 s each on 16 vCPUs (AMD EPYC, Intel Xeon).", "HSE06 saddle search and single point, in our DFT code, 3 runs (153 atoms): 666 to 2,361 s each on 16 vCPUs (AMD EPYC, Intel Xeon).", "r²SCAN relaxation and single point, in our DFT code, 3 runs (153 atoms): 123 to 669 s each on 8 vCPUs (AMD EPYC, Intel Xeon).", "HSE06 relaxation and single point, in our DFT code, 3 runs (153 atoms): 538 to 1,186 s each on 16 vCPUs (AMD EPYC, Intel Xeon).", "the whole cell's rough r²SCAN force constants, by finite differences, in our DFT code, 2 runs (153 atoms): 3,875 to 3,884 s each on 16 vCPUs (Intel Xeon).", "the whole cell's rough r²SCAN force constants, by finite differences, in our DFT code, 3 runs (153 atoms): 147 to 217 s each on one H100.", "single points in r²SCAN, HSE06, DD-PBE0, HISS, with the search for lower states, in our DFT code, 2 runs (153 atoms): 42 to 49 s each on one H100."]}